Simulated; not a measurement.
{"formula": "RbNa2UCl6", "space_group": "R3", "property": "band gap", "method": {"name": "HSE06, without phonons or spin–orbit coupling", "program": "dft", "known_error": "We have no test on such magnets, and in our tests on four magnetic dioxides of actinides HSE06 missed the measured gap by 0.3 eV on average."}, "notes": ["Spin–orbit coupling, which is left out, splits a partly filled f shell, and may change this gap markedly.", "Coordinates of k are in the reciprocal axes of the conventional cell.", "The remaining notes are on the crystal's structure and ground state.", "The ground state's moments on uranium are the spins alone, without the orbital moments that spin–orbit coupling brings. The real moments on uranium, and their order, may be quite different, or they may vanish.", "r²SCAN+U can choose the wrong magnetic order, or give one to a crystal that really has none."], "caution": "The crystal's structure or ground state is in some doubt; see the notes after the results.", "values": {"band_gap_eV": 3.21, "gap_type": "direct", "valence_top_at": "Γ", "conduction_bottom_at": "Γ", "least_direct_gap_eV": 3.21, "band_gap_with_spin_orbit_eV": null, "sizes_of_the_largest_moments_within_atomic_spheres_μB": {"U": 2.73}}, "structure": {"cell": {"a": 7.285, "c": 19.553}, "sites": [["Rb", "3a", 0, 0, 0], ["Na", "3a", 0, 0, 0.2088], ["Na", "3a", 0, 0, 0.7221], ["U", "3a", 0, 0, 0.5235], ["Cl", "9b", 0.0119, 0.3421, 0.7915], ["Cl", "9b", 0.0949, 0.7422, 0.2853]], "relaxed_in": "r²SCAN+U (U = 1 eV on uranium)", "starting_structure": "a calculated one from the Alexandria database"}, "ground_state": {"method": "r²SCAN+U", "program": "dft", "energy_above_hull_meV_per_atom": 42, "band_gap_eV": 2.58, "band_gap_with_spin_orbit_eV": 2.4, "magnetic_order": "ferromagnetic", "kind_of_order_is_decided_in_this_method": false}, "notes_on_the_results": {"notes": ["Both edges belong to the majority spin.", "The valence bands are as high at a point near k = (0.44, −0.28, 0.39), to within 0.01 eV.", "HSE06 with spin–orbit coupling isn't set up here for magnets. The change that the coupling makes in r²SCAN+U would leave a gap of 3.03 eV, but what it does to this partly filled shell there needn't hold in HSE06.", "The remaining notes are on the crystal's structure and ground state.", "The magnetic order is undecided, since the lowest states are too close to rank with confidence. The spins lie 7.3 Å or more apart and hardly couple, so they would be paramagnetic at all but the lowest temperatures.", "The gap depends on the order: in r²SCAN+U and on the same k-points, another state, with opposed spins and no net moment, has a gap that is 0.07 eV wider."]}, "run_times": {"this_property": ["HSE06 single point with band energies, 2 runs (10 atoms, 3×3×3 k-mesh, bands at 4 k-points, spin-polarised): 2.8 to 3.0 min each on 16 vCPUs.", "PBEsol+U single point, 4 runs (10 atoms, 2×2×2 k-mesh, spin-polarised): 11 to 99 s each on 4 vCPUs, summing to 3.7 min.", "PBEsol+U search for the lowest filling of the orbitals (10 atoms, 2×2×2 k-mesh, spin-polarised, light settings): 4.3 min on 4 vCPUs (Intel Xeon).", "Together these used 2.1 vCPU-hours."]}}